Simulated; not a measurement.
{"formula": "Sr2EuV2O8", "space_group": "R-3m", "property": "electric field gradients and quadrupole couplings", "method": {"name": "r²SCAN", "program": "dft", "known_error": "In our tests on 74 crystals, none a known magnet or with a U, 83 quadrupole couplings lay typically 10% from the measured ones, but small ones can be far off, and in four salts with nearly degenerate d orbitals Fe's Mössbauer splittings were mostly 1.6 to 3 times too large."}, "notes": ["The gradients are for atoms at rest. Vzz is the tensor's principal value of largest size. A coupling is the size of eQVzz/h, for the isotope's tabulated quadrupole moment Q (Stone, IAEA, INDC(NDS)-0833, 2021). A site's number counts its element's sites in the structure's order.", "Spin–orbit coupling is left out, which can move the gradients at and beside Eu. In our tests it moved some heavy elements' by next to nothing, and Bi's in Bi₂Se₃ by over half.", "We haven't compared a gradient at Eu with measurement, so the known error doesn't cover it.", "The gradients are those of the magnetic state, whose order, uneven filling of the orbitals or slight distortion can give a site a gradient or an asymmetry that the structure's symmetry forbids. Where it makes a site's atoms differ, the largest is given. An NQR line leaves out the hyperfine field of that order, which would split it.", "The remaining notes are on the crystal's structure and ground state.", "r²SCAN can make the volume of a compound of divalent Eu 5% too small.", "r²SCAN puts europium's filled 4f states too high, so the real gap may be much wider than r²SCAN's.", "r²SCAN can choose the wrong magnetic order, or give one to a crystal that really has none."], "caution": "The crystal's structure or ground state is in some doubt; see the notes after the results.", "structure": {"cell": {"a": 5.6, "c": 20.042}, "sites": [["Sr", "6c", 0, 0, 0.2013], ["Eu", "3a", 0, 0, 0], ["V", "6c", 0, 0, 0.4052], ["O", "6c", 0, 0, 0.3206], ["O", "18h", 0.1665, 0.8335, 0.1005]], "relaxed_in": "r²SCAN", "starting_structure": "a calculated one from the Open Quantum Materials Database"}, "values": {"sites": {"Sr": {"Vzz_1e21_V_per_m2": -11.0, "asymmetry": 0.0, "isotope": "87Sr", "quadrupole_coupling_size_MHz": 80.8, "highest_NQR_line_MHz": 13.5}, "Eu": {"Vzz_1e21_V_per_m2": -25.5, "asymmetry": 0.0, "isotope": "151Eu", "quadrupole_coupling_size_MHz": 557, "highest_NQR_line_MHz": 167}, "V": {"Vzz_1e21_V_per_m2": -0.71, "asymmetry": 0.0, "Vzz_axis": "along c (towards a neighbouring O)", "isotope": "51V", "quadrupole_coupling_size_MHz": 0.89, "highest_NQR_line_MHz": 0.191}, "O1": {"Vzz_1e21_V_per_m2": 0.62, "asymmetry": 0.0, "isotope": "17O", "quadrupole_coupling_size_MHz": 0.381, "highest_NQR_line_MHz": 0.114}, "O2": {"Vzz_1e21_V_per_m2": -1.56, "asymmetry": 0.3, "isotope": "17O", "quadrupole_coupling_size_MHz": 0.964, "highest_NQR_line_MHz": 0.284}}}, "ground_state": {"method": "r²SCAN", "program": "dft", "energy_above_hull_meV_per_atom": 16, "magnetic_order": "ferromagnetic", "kind_of_order_is_decided_in_this_method": false}, "notes_on_the_results": {"notes": ["By Löwdin's projections, V's d orbitals hold 3.31 electrons, and dxy + dx²−y² − (dxz + dyz)/2 − dz² is −0.03, with z along the axis of Vzz. These counts move charge from anions to cations, so they compare only between sites with like neighbours, and to about 0.03 electron. A positive imbalance makes Vzz more positive, but uneven p orbitals, which aren't counted, often outweigh it.", "The remaining notes are on the crystal's structure and ground state.", "The magnetic order is undecided, since the lowest states are too close to rank with confidence.", "The gap depends on the order: in r²SCAN and on the same k-points, another state, with opposed spins and no net moment, has a gap that is 0.05 eV wider."]}, "run_times": {"this_property": ["r²SCAN single point with electric field gradients (13 atoms, 242 k-points, spin-polarised): 1.8 min on 4 vCPUs (Intel Xeon).", "r²SCAN single point (13 atoms, 242 k-points, spin-polarised): 67 s on 4 vCPUs (Intel Xeon).", "Together these used 11 vCPU-minutes."]}}